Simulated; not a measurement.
{"formula": "BaSrPI", "space_group": "R3m", "property": "orbital make-up of the electronic states", "method": {"name": "r²SCAN+rVV10, with Löwdin's projections of the states", "program": "our DFT code", "known_error": "In our tests on 61 crystals, our DFT code and VASP agreed within 0.05 eV on a centre and 1 point on a share nine times in ten, but another choice of orbitals often changes a share by 10 to 60% of itself, and typically moves a centre by 0.1 eV, or by 0.3 for an early metal's d and 0.7 for a metal's p."}, "notes": ["Our DFT code projects the states on free atoms' orbitals, made orthogonal by Löwdin's method, and our own script averages over energy, so counts and shares are approximate.", "A shell's centre is the mean energy of the middle 80% of its filled states, over all its element's atoms, and its marks are the means around their 10% and 90% points. Its count includes its share of the bonds, so a formally empty shell has one too.", "Energies are from the valence-band top, and states are counted down to −17 eV. A shell may have gaps between its marks, so its centre is a mean and needn't be a level. Weight in a distant band can pull a mark far out, and the centre too.", "The shares of the highest filled and the lowest empty state are means over any states that are degenerate with them. Those within 0.3 eV can differ, since a flatter band nearby can outweigh that state.", "The rest of the states lies in shells that aren't named, such as most elements' outer s, or in no orbital, as between the atoms. Most metals' empty p shells aren't projected on, so their neighbours' counts and shares take in part of that weight.", "The empty d shells of Ba and Sr are projected on for the shares, and not for the counts.", "The d shells of Ba and Sr are wide enough to take in part of the neighbours' states, so their weight in the filled states can be too high.", "These states are calculated without spin–orbit coupling, which would split Ba 5p and I 5p.", "The remaining notes are on the crystal's structure and ground state.", "The gap in r²SCAN+rVV10 is typically 20 to 30% too narrow, by our tests."], "structure": {"cell": {"a": 4.612, "c": 24.058}, "sites": [["Ba", "3a", 0, 0, 0], ["Sr", "3a", 0, 0, 0.4655], ["P", "3a", 0, 0, 0.7367], ["I", "3a", 0, 0, 0.2278]], "relaxed_in": "r²SCAN+rVV10", "starting_structure": "a calculated one from the Open Quantum Materials Database"}, "values": {"filled_shells": {"Ba 5p": {"electrons_per_atom": 6.0, "centre_eV": -12.62, "lower_mark_eV": -12.9, "upper_mark_eV": -12.3}, "P 3p": {"electrons_per_atom": 5.0, "centre_eV": -0.33, "lower_mark_eV": -0.8, "upper_mark_eV": -0.1}, "I 5p": {"electrons_per_atom": 5.7, "centre_eV": -3.44, "lower_mark_eV": -4.0, "upper_mark_eV": -2.9}}, "shares_within_0.3_eV_of_the_valence_band_top_percent": {"P 3p": 71, "Ba 5d": 13, "Sr 4d": 11, "I 5p": 1, "the rest": 4}, "shares_within_0.3_eV_of_the_conduction_band_bottom_percent": {"Ba 5d": 53, "Sr 4d": 39, "P 3p": 2, "I 5p": 1, "the rest": 5}, "shares_of_the_highest_filled_state_percent": {"P 3p": 73, "Ba 5d": 13, "Sr 4d": 9, "I 5p": 2, "the rest": 3}, "shares_of_the_lowest_empty_state_percent": {"Ba 5d": 53, "Sr 4d": 41, "P 3p": 1, "the rest": 5}}, "ground_state": {"method": "r²SCAN+rVV10", "program": "our DFT code", "energy_above_hull_meV_per_atom": 6, "magnetic_order": "none"}, "notes_on_the_results": {"notes": ["The highest energy at which Ba 5p holds most of the states is −12.44 eV, and the next band begins 4.50 eV above that."]}, "run_times": {"this_property": ["Our DFT code, r²SCAN+rVV10 single point with density of states, 2 runs (4 atoms, 7×7×7 k-mesh, 14×14×14 k-mesh for the density of states): 20 to 22 s each on 16 vCPUs (Intel Xeon).", "Of these, the runs added for the analysis of the shells (methods run: r²SCAN+rVV10) used 5.9 vCPU-minutes.", "Of these, the runs added for the analysis of the band edges (methods run: r²SCAN+rVV10) used 5.3 vCPU-minutes.", "A calculation may also rest on runs that weren't added for it."]}}